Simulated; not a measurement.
{"formula": "Ho(IO3)3", "space_group": "P2_1/c", "property": "orbital make-up of the electronic states", "method": {"name": "r²SCAN, with Löwdin's projections of the states", "program": "our DFT code", "known_error": "In our tests on 61 crystals, our DFT code and VASP agreed within 0.05 eV on a centre and 1 point on a share nine times in ten, but another choice of orbitals often changes a share by 10 to 60% of itself, and typically moves a centre by 0.1 eV, or by 0.3 for an early metal's d and 0.7 for a metal's p."}, "notes": ["Our DFT code projects the states on free atoms' orbitals, made orthogonal by Löwdin's method, and our own script averages over energy, so counts and shares are approximate.", "A shell's centre is the mean energy of the middle 80% of its filled states, over all its element's atoms, and its marks are the means around their 10% and 90% points. Its count includes its share of the bonds, so a formally empty shell has one too.", "What a shell has below the lowest energy that is counted, as in the 2s bands of N, O and F, is left out, so its count can be short.", "Energies are from the valence-band top, and states are counted down to −12 eV. A shell may have gaps between its marks, so its centre is a mean and needn't be a level. Weight in a distant band can pull a mark far out, and the centre too.", "The shares of the highest filled and the lowest empty state are means over any states that are degenerate with them. Those within 0.3 eV can differ, since a flatter band nearby can outweigh that state.", "The rest of the states lies in shells that aren't named, such as most elements' outer s, or in no orbital, as between the atoms. Most metals' empty p shells aren't projected on, so their neighbours' counts and shares take in part of that weight.", "The d shell of Ho is wide enough to take in part of the neighbours' states, so its weight in the filled states can be too high.", "These states are calculated without spin–orbit coupling, which would split I 5p.", "The remaining notes are on the crystal's structure and ground state.", "Ho is calculated as trivalent, with its 4f electrons held in the core, so their moment and levels are left out. Its PAW file is pslibrary's, regenerated with an added f projector that was set by agreement with VASP.", "The gap in r²SCAN is usually too narrow, but the 4f levels that are left out, above all Pr's and Tb's, can really lie inside a wide gap, and make the real one narrower still.", "The ground state's values with spin–orbit coupling are our DFT code's without it, plus the changes that VASP finds in r²SCAN, since our DFT code can't add it with our PAW files that hold 4f electrons in the core."], "structure": {"cell": {"a": 8.698, "b": 6.042, "c": 16.478, "beta": 114.65}, "sites": [["Ho", "4e", 0.1477, 0.2119, 0.1048], ["I", "4e", 0.0766, 0.1883, 0.358], ["I", "4e", 0.3544, 0.6497, 0.5206], ["I", "4e", 0.4183, 0.5981, 0.8012], ["O", "4e", 0.0572, 0.0546, 0.6849], ["O", "4e", 0.0913, 0.6047, 0.6687], ["O", "4e", 0.1232, 0.1324, 0.4733], ["O", "4e", 0.1255, 0.6309, 0.4871], ["O", "4e", 0.3423, 0.1746, 0.256], ["O", "4e", 0.3448, 0.5852, 0.8895], ["O", "4e", 0.3517, 0.0638, 0.9405], ["O", "4e", 0.3621, 0.0138, 0.6372], ["O", "4e", 0.3905, 0.026, 0.1171]], "relaxed_in": "r²SCAN", "starting_structure": "a calculated one from the Materials Project"}, "values": {"filled_shells": {"Ho 5d": {"electrons_per_atom": 1.1, "centre_eV": -3.17, "lower_mark_eV": -6.6, "upper_mark_eV": -1.0}, "I 5p": {"electrons_per_atom": 2.2, "centre_eV": -4.91, "lower_mark_eV": -7.0, "upper_mark_eV": -2.1}, "O 2p": {"electrons_per_atom": 4.9, "centre_eV": -2.14, "lower_mark_eV": -5.4, "upper_mark_eV": -0.5}}, "shares_within_0.3_eV_of_the_valence_band_top_percent": {"O 2p": 86, "I 5p": 5, "Ho 5d": 1, "the rest": 8}, "shares_within_0.3_eV_of_the_conduction_band_bottom_percent": {"I 5p": 54, "O 2p": 26, "Ho 5d": 5, "the rest": 15}, "shares_of_the_highest_filled_state_percent": {"O 2p": 87, "I 5p": 6, "the rest": 7}, "shares_of_the_lowest_empty_state_percent": {"I 5p": 54, "O 2p": 25, "Ho 5d": 6, "the rest": 15}}, "ground_state": {"method": "r²SCAN", "program": "our DFT code", "energy_above_hull_meV_per_atom": 0, "magnetic_order_without_4f_moments": "none"}, "run_times": {"this_property": ["Our DFT code, r²SCAN single point with density of states (52 atoms, 36 k-points, 252-point k-mesh for the density of states): 3.9 min on 16 vCPUs (AMD EPYC)."]}}